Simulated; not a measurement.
{"formula": "KPb2Br5", "space_group": "P2_1/c", "property": "band gap", "method": {"name": "HSE06, without phonons or spin–orbit coupling, but for the values that name the coupling", "program": "dft", "known_error": "In our tests on ten halides of Tl or Pb, HSE06 without spin–orbit coupling missed the measured gap by 0.3 eV on average, either way."}, "notes": ["HSE06's band edges were sought on its k-mesh, at points where the ground state's bands lie at or near their edges, and where its own levels pointed to a narrower gap. So a place that symmetry doesn't fix is usually taken from those bands, and is only rough.", "The change that spin–orbit coupling makes to the gap is from HSE06 made self-consistent with it.", "HSE06's band edges weren't searched for again with the coupling, so its gap with that may really be narrower.", "In our tests on five halides of Tl or Pb, HSE06's gap with the coupling was 0.4 to 1.0 eV narrower than the measured one.", "Coordinates of k are in the reciprocal axes of the conventional cell."], "caution": "The crystal's structure or ground state is in some doubt; see the notes after the results.", "values": {"band_gap_eV": 3.9, "gap_type": "indirect", "valence_top_at": "near k = (0.23, 0, 0.05)", "conduction_bottom_at": "near k = (0.06, 0.42, 0.4)", "least_direct_gap_eV": 4.06, "least_direct_gap_at": "near k = (0.38, 0, 0.02)", "band_gap_with_spin_orbit_eV": 3.3, "least_direct_gap_with_spin_orbit_eV": 3.37}, "measured": ["The measured optical gap is about 3.46 eV, at an unstated temperature, taken here to be of the form with space group P2_1/c (quoted by Vu et al., RSC Advances, 2020).", "A measured optical gap includes the effect of vibrations, which usually narrow it, by as much as 1 eV in the widest gaps. The exciton's binding lowers it too, and only some calculations include that. It can lie above a calculated one where the gap is indirect or forbidden, or where it is read from a Tauc plot, which depends on the kind of transition that is assumed.", "Measured: band gap 4.12 eV (monoclinic).", "Measured: optical gap 3.46 eV (monoclinic, optical absorption edge)."], "structure": {"cell": {"a": 9.214, "b": 8.318, "c": 13.005, "beta": 90.01}, "sites": [["K", "4e", 0.0078, 0.0516, 0.3289], ["Pb", "4e", 0.2446, 0.5717, 0.4937], ["Pb", "4e", 0.4892, -0.0082, 0.6766], ["Br", "4e", 0.043, 0.1803, 0.083], ["Br", "4e", 0.267, 0.1548, 0.8122], ["Br", "4e", 0.2632, 0.6885, 0.7211], ["Br", "4e", 0.2749, 0.5376, 0.9981], ["Br", "4e", 0.4569, 0.1657, 0.0979]], "relaxed_in": "r²SCAN+rVV10", "starting_structure": "a calculated one from the Materials Project"}, "ground_state": {"method": "r²SCAN+rVV10", "program": "dft", "energy_above_hull_meV_per_atom": 0, "band_gap_eV": 3.45, "band_gap_with_spin_orbit_eV": 2.83, "magnetic_order": "none"}, "notes_on_the_results": {"notes": ["The remaining notes are on the crystal's structure and ground state.", "Learned potentials relaxed some other structures of this formula and put them higher, and DFT didn't calculate them, so one may still be lower.", "The ground state's band edges weren't searched for again with spin–orbit coupling, so its gap with that may be too wide."]}, "run_times": {"this_property": ["HSE06 single point with band energies, 2 runs (32 atoms): 29 s (4 k-points, bands at 4 k-points) and 46 s (8 k-points, bands at 8 k-points) on 32 vCPUs (AMD EPYC).", "HSE06+SOC single point with band energies (32 atoms, 4 k-points, bands at 4 k-points): 3.1 min on 32 vCPUs (AMD EPYC).", "Together these used 2.3 vCPU-hours."]}}